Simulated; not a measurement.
{"film": "amorphous SiOₓ with x = 1.75", "guest": "Ag", "charge": "+1", "method": "Plane-wave PAW DFT in our DFT code, at Γ, in fixed periodic cells with one added atom of the guest. Many starts were proposed by a learned potential, and r²SCAN found every structure here, with a cutoff of 330 eV, coarse grids and a held total spin. Energies are single points at those structures, with a free spin and the program's search for lower electronic states, in r²SCAN, r²SCAN+rVV10 and PBEsol at 570 eV, and in HSE06 and DD-PBE0 at 510 eV. (The cutoffs are smooth, and the program's warnings quote their upper ends, 10% higher.) Another method may prefer another site, spin or path than r²SCAN's. DD-PBE0 is PBE0 with 1/ε∞ of exact exchange, here 0.43. A full shell with a wide gap was tested for a magnetic state only in r²SCAN. There is no spin–orbit coupling, and no thermal or zero-point term. A cell's highest filled and lowest empty Kohn–Sham levels are given where they lie at the guest, shifted for its images, which can put them outside the gap.", "cells": "The film is modelled by 5 periodic cells, with no surface, which were chosen from 12 for a low energy and a wide gap. Each was built from chosen groups, with no dangling bond, by Wooten, Winer and Weaire's bond switching on our own rough springs, at a chosen 2.2 g/cm³, so its chemistry is assumed, and a deposited film has more defects. The learned potential PET-MAD-S 1.6 then relaxed each, with or without a brief anneal, and kept whichever of 30 or more local disturbances lowered it, and r²SCAN+rVV10 relaxed it to zero stress. This record uses 2 of them.", "check_against_measurements": "This film and charge haven't been checked. In the method's main check, which it missed, singly charged ions' barriers in SiO₂ and As₂Se₃ were about a quarter too low. Six looser comparisons were from 56% too low to 31% too high, and four disputed or doubtful measurements were missed by factors of 2 to 9.", "known_errors": "Cells' barriers scatter by a median 21% of their mean. A missed chain leaves a barrier too high, and a missed site too low. Searched twice as hard from another seed, 11 barriers under 2.8 eV moved by a mean of 7% (37% at worst). Higher ones are usually too high: 11 moved by a mean of 12% (39% at worst), mostly downwards. The RPA, at r²SCAN's structures, differed from 113 full shells' barriers by a mean of 4%, and VASP's r²SCAN from 14 barriers by 1%. In cells four times as large, 9 barriers at charge +1 moved by a mean of 1.4%, and 3 other saddles weren't found again. Real films have rarer and deeper traps, and other defects, than a few small cells do.", "film_alone": {"atoms_in_a_cell": {"Si": 40, "O": 70}, "density_g_per_cm3": 2.28, "r²SCAN_permittivity_at_Γ_as_a_median_of_three_cells": {"static": 4.16, "optical": 2.35}, "gap_at_Γ_eV": {"r²SCAN": 4.88, "r²SCAN+rVV10": 4.83, "PBEsol": 4.38, "HSE06": 5.78, "DD-PBE0": 8.06}}, "definitions": "A cell's barrier is the highest top on the lowest chain of hops found that takes the guest from its lowest site to a site at least 10 Å away, and counts from the lowest site. The search, in r²SCAN, pulled the guest from the low sites in many directions, ran elastic bands between some of them, converged the saddles that mattered, and relaxed to both sides of each. The other methods were run only at the first site and r²SCAN's one or two highest tops, so they can miss their own highest. It's that atom's own barrier, with no field and no other defect. The charge is the whole cell's, and the barrier has no correction for its images. The film's strain energy is that of its atoms as they stand, with the guest taken away, over the untouched film. Its lasting change compares the last site with the first, each emptied and relaxed. Two of the film's atoms count as bonded up to 0.33 Å over their covalent radii's sum, unless both are Si, Ge, B or P and they share two or more N, O or C neighbours. A bond is listed as broken or made only if their distance also changes by over 0.5 Å, and a metal's contacts with metals, Si or Ge aren't listed.", "this_charge's_mean_energy_over_the_stablest_at_mid-gap_eV": {"r²SCAN": 0.0, "HSE06": 0.0}, "mean_barrier_eV": {"r²SCAN": 0.76, "r²SCAN+rVV10": 0.78, "PBEsol": 0.63, "HSE06": 0.75, "DD-PBE0": 0.73}, "methods_spread_percent_of_r²SCAN's": 20, "methods_agree_on_the_cells'_order": true, "rates": {"about": "log₁₀ of the rate a second of such a move, from each method's mean barrier, with an assumed prefactor of 10¹³ a second, no field, and the film and the charge unchanged. An error of 0.2 eV is 1.5 powers of ten at 400 °C.", "100 °C": {"r²SCAN": 2.7, "r²SCAN+rVV10": 2.5, "PBEsol": 4.5, "HSE06": 2.9, "DD-PBE0": 3.1, "r²SCAN's_slowest_and_fastest_cells": [2.5, 2.9]}, "400 °C": {"r²SCAN": 7.3, "r²SCAN+rVV10": 7.2, "PBEsol": 8.3, "HSE06": 7.4, "DD-PBE0": 7.5, "r²SCAN's_slowest_and_fastest_cells": [7.2, 7.4]}}, "by_cell": {"cell 1": {"search": "128 pulls and 9 bands met 26 sites and 9 converged saddles, in 2,927 force calls, until nothing was left to try.", "barrier_eV": {"r²SCAN": 0.78, "r²SCAN+rVV10": 0.79, "PBEsol": 0.65, "HSE06": 0.77, "DD-PBE0": 0.77, "RPA on r²SCAN's orbitals, at Γ only, with a screening cutoff of 400 eV": 0.8}, "r²SCAN": {"lowest_site": {"film's_bonds_changed": "none", "neighbours_Å": "O 2.27, O 2.35, O 2.46, O 2.49", "cell's_moment_μB": 0, "lowest_empty_level": {"over_the_film's_valence_edge_eV": 3.15, "share_on_the_guest": 0.36}, "film's_strain_energy_eV": 0.32, "atoms_within_3.6_Å_of_the_guest_xyz": "O -1.34 1.55 0.98; O 2.33 -0.25 -0.04; O 0.13 -2.45 0.26; O -0.44 -1.46 -1.97; O -2.88 0.37 -0.72; Si -2.45 1.86 -0.22; Si -0.13 -2.91 -1.29; Si 2.99 0.24 1.39; Si -0.56 2.63 2.01; O -0.87 0.85 -3.14; O -1.64 2.62 -1.39; O -0.77 -1.92 2.75; Si 0.02 -2.97 1.81; O 2.52 1.77 1.65; Si -0.55 -0.71 -3.44; Si 3.29 -0.26 -1.41"}, "highest_top": {"distance_from_the_lowest_site_Å": 5.7, "film's_bonds_changed_since_then": "none", "neighbours_Å": "O 2.34, O 2.35, O 2.36, O 2.45, O 2.51", "cell's_moment_μB": 0, "lowest_empty_level": {"over_the_film's_valence_edge_eV": 3.38, "share_on_the_guest": 0.33}, "film's_strain_energy_eV": 0.48, "atoms_within_3.6_Å_of_the_guest_xyz": "O -0.84 -0.82 2.02; O -1.26 -0.43 -1.94; O 1.70 -0.67 1.49; O 0.02 1.74 -1.72; O 1.03 2.18 0.72; O -1.86 -2.12 0.02; Si 1.27 2.43 -0.90; Si 0.63 -0.76 2.75; Si -0.33 0.60 -2.85; Si -1.75 -1.95 -1.59; Si -2.08 -1.81 1.59; O 2.61 1.64 -1.33; O 2.42 -0.89 -2.17; Si 3.24 -0.71 0.91; Si 3.33 0.15 -1.28"}, "hops": [{"top_eV": 0.45, "neighbours_at_the_top_Å": "O 2.27, O 2.30, O 2.67", "next_site_eV": 0.15, "neighbours_there_Å": "O 2.27, O 2.40, O 2.50, O 2.64, O 2.67", "guest_moves_Å": 4.6, "film's_largest_move_Å": 0.1}, {"top_eV": 0.78, "neighbours_at_the_top_Å": "O 2.34, O 2.35, O 2.36, O 2.45, O 2.51", "next_site_eV": 0.38, "neighbours_there_Å": "O 2.37, O 2.49, O 2.55, O 2.58", "guest_moves_Å": 5.1, "film's_largest_move_Å": 0.2, "lesser_sites_passed": 1}, {"top_eV": 0.52, "neighbours_at_the_top_Å": "O 2.45, O 2.62", "next_site_eV": 0.33, "neighbours_there_Å": "O 2.44, O 2.47, O 2.48", "guest_moves_Å": 2.2, "film's_largest_move_Å": 0.2}, {"top_eV": 0.53, "neighbours_at_the_top_Å": "O 2.25, O 2.27, O 2.52", "next_site_eV": 0.35, "neighbours_there_Å": "O 2.32, O 2.43, O 2.46, O 2.46, O 2.69", "guest_moves_Å": 3.2, "film's_largest_move_Å": 0.2}], "film's_bonds_changed_at_the_end": "none", "lasting_change_in_the_film_eV": 0.0}}, "cell 2": {"search": "44 pulls and 5 bands met 21 sites and 4 converged saddles, in 1,292 force calls, until nothing was left to try.", "barrier_eV": {"r²SCAN": 0.75, "r²SCAN+rVV10": 0.77, "PBEsol": 0.61, "HSE06": 0.72, "DD-PBE0": 0.68}, "r²SCAN": {"lowest_site": {"film's_bonds_changed": "none", "neighbours_Å": "O 2.42, O 2.42, O 2.43", "cell's_moment_μB": 0, "lowest_empty_level": {"over_the_film's_valence_edge_eV": 2.8, "share_on_the_guest": 0.47}, "film's_strain_energy_eV": 0.32, "atoms_within_3.6_Å_of_the_guest_xyz": "O 1.33 -1.29 1.54; O -1.56 -0.57 -1.75; O -1.04 2.10 0.65; O 0.39 -2.24 -1.56; O -1.60 -2.03 1.51; Si 1.14 -0.37 2.92; O 2.70 -1.07 -1.34; O -0.47 -0.27 3.16; Si -0.70 -1.68 -2.65; O -2.65 0.33 1.89; Si -1.87 -0.90 2.62; Si 0.12 3.26 0.89; Si -2.43 1.91 1.57; Si 1.32 -2.94 1.28; O 1.07 3.34 -0.40; Si 2.00 -2.52 -1.47; O 3.06 1.32 1.18"}, "highest_top": {"distance_from_the_lowest_site_Å": 2.0, "film's_bonds_changed_since_then": "none", "neighbours_Å": "O 2.12, O 2.24, O 2.39", "cell's_moment_μB": 0, "lowest_empty_level": {"over_the_film's_valence_edge_eV": 3.49, "share_on_the_guest": 0.36}, "film's_strain_energy_eV": 0.68, "atoms_within_3.6_Å_of_the_guest_xyz": "O 0.26 0.30 -2.08; O 0.21 -1.36 1.77; O -0.72 1.08 2.00; Si 0.01 -0.14 2.83; Si -1.09 1.19 -2.45; O -2.35 0.50 -1.73; O -0.03 -3.03 -0.11; O 0.74 2.88 0.67; O 2.18 -1.43 -1.58; O -2.28 -1.94 -0.86; Si 0.90 -2.74 1.19; Si 1.18 -0.92 -2.75; Si -0.59 2.69 1.62; O -0.82 2.71 -2.01; O 3.12 -0.55 1.56"}, "hops": [{"top_eV": 0.75, "neighbours_at_the_top_Å": "O 2.12, O 2.24, O 2.39", "next_site_eV": 0.35, "neighbours_there_Å": "O 2.25, O 2.42, O 2.44", "guest_moves_Å": 4.1, "film's_largest_move_Å": 0.1}, {"top_eV": 0.53, "neighbours_at_the_top_Å": "O 2.43, O 2.57, O 2.67, O 2.71", "next_site_eV": 0.1, "neighbours_there_Å": "O 2.43, O 2.43, O 2.60, O 2.66", "guest_moves_Å": 3.7, "film's_largest_move_Å": 0.2}, {"top_eV": 0.27, "neighbours_at_the_top_Å": "O 2.42, O 2.48", "next_site_eV": 0.09, "neighbours_there_Å": "O 2.40, O 2.40", "guest_moves_Å": 4.3, "film's_largest_move_Å": 0.1, "lesser_sites_passed": 1}], "film's_bonds_changed_at_the_end": "none", "lasting_change_in_the_film_eV": 0.0}}}, "run_times": ["further relaxations at one charge, in r²SCAN at the searches' cutoff, in our DFT code, 2 runs (111 atoms): 46 to 64 s each on one H100.", "a stretch of the search for hops, in r²SCAN at the searches' cutoff, in our DFT code, 2 runs (111 atoms): 153 to 307 s each on one H100.", "single points in r²SCAN, with the search for lower states, in our DFT code, 5 runs (110 to 111 atoms): 95 to 469 s each on 8 vCPUs (AMD EPYC 9755).", "single points in r²SCAN, then r²SCAN+rVV10, then PBEsol, with the search for lower states, in our DFT code, 4 runs (111 atoms): 113 to 143 s each on 8 vCPUs (AMD EPYC 9755).", "single points in HSE06, then DD-PBE0, with the search for lower states, in our DFT code, 4 runs (111 atoms): 15 to 19 s each on one H100.", "relaxations of the film with the guest taken out, in r²SCAN at the searches' cutoff, in our DFT code, 2 runs (110 atoms): 125 to 128 s each on 4 vCPUs (AMD EPYC 9755).", "single point with r²SCAN, then the RPA, in our DFT code, 2 runs (111 atoms): 50 to 53 s each on one H100."]}